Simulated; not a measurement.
{"formula": "MgZrAu4", "space_group": "C2/m", "property": "relaxed structure and formation energy", "method": {"name": "r²SCAN", "program": "our DFT code", "known_error": "On alloys and other crystals with few anions or none in our tests, it missed measured formation enthalpies by 0.05 eV per atom and volumes by 1.5% on average. Its competing phases and elements may have used any of our builds. Put on one zero, their energies agreed within 0.13 meV per atom in nine of ten, but about one magnetic run in fifty ended in another state."}, "notes": ["A learned potential took the relaxation's first steps, and DFT finished it. No distortion of lower symmetry was looked for, except any that an order of spins or orbitals brings, so the crystal may be unstable against one.", "The values with spin–orbit coupling rest on a further run, with no atom moved. All the others leave it out. In our tests on six compounds, our DFT code and VASP differed by 0.01 eV per atom on average in the coupling's effect on the formation energy.", "The hull is built from a list of measured and predicted phases of these elements, in the same method. Most of those were relaxed by a learned potential and then loosely by DFT, which in a few left the potential's cell as it was.", "In our tests the cohesive energies of 22 transition metals missed by 0.4 eV per atom on average, and a compound carries its elements' errors in proportion.", "The states at the Fermi level are averaged over about 0.1 eV.", "A label such as Au1 counts that element's sites, in the structure's order.", "The formation energy is relative to hcp Mg, ω-Zr (lower in r²SCAN than its usual form) and fcc Au."], "values": {"formation_energy_eV_per_atom": -0.588, "energy_above_hull_meV_per_atom": 30, "cohesive_energy_eV_per_atom": 4.1, "band_gap_eV": 0.0, "states_at_fermi_level_per_eV_per_atom": 0.35, "unenhanced_sommerfeld_coefficient_mJ_per_K2_per_mol_of_atoms": 0.83, "density_g_per_cm3": 13.73, "volume_Å3_per_atom": 18.2, "magnetic_order": "none", "formation_energy_with_spin_orbit_eV_per_atom": -0.608, "band_gap_with_spin_orbit_eV": 0.0, "states_at_fermi_level_with_spin_orbit_per_eV_per_atom": 0.34, "dimensions_of_bonding": 3, "is_polar": false, "nearest_neighbours_Å": {"Au–Au": 2.86, "Mg–Au": 2.86, "Zr–Au": 2.88}, "neighbours": {"Mg": "10 Au (4 at 2.86, 4 at 2.89 and 2 at 2.95 Å)", "Zr": "10 Au (4 at 2.88, 4 at 2.89 and 2 at 2.94 Å), 2 Mg at 3.52 Å and 2 Zr at 3.54 Å", "Au1": "5 Au (1 at 2.86, 2 at 2.92 and 2 at 2.93 Å), 3 Zr (2 at 2.88 and 1 at 2.94 Å) and 2 Mg at 2.89 Å", "Au2": "3 Mg (2 at 2.86 and 1 at 2.95 Å), 5 Au (1 at 2.86 and 4 at 2.92 Å) and 2 Zr at 2.89 Å"}, "shortest_distances_of_other_pairs_Å": {"Mg–Mg": 3.54}, "lowest_mixture_of_other_formulas": [{"formula": "ZrAu3", "space_group": "Pmmn", "share_of_atoms": 0.667, "formation_energy_eV_per_atom": -0.548, "structure_is_from": "the Materials Project"}, {"formula": "MgAu", "space_group": "Pm-3m", "share_of_atoms": 0.333, "formation_energy_eV_per_atom": -0.61, "structure_is_from": "the Materials Project"}], "energy_above_that_mixture_meV_per_atom": -19}, "structure": {"cell": {"a": 9.401, "b": 3.543, "c": 7.048, "beta": 111.5}, "sites": [["Mg", "2a", 0, 0, 0], ["Zr", "2c", 0, 0, 0.5], ["Au", "4i", 0.3359, 0, 0.6687], ["Au", "4i", 0.3369, 0, 0.1666]], "relaxed_in": "r²SCAN", "before_relaxation": {"source": "a calculated one from the Alexandria database", "space_group": "C2/m", "cell": {"a": 9.512, "b": 3.543, "c": 7.148, "beta": 111.58}, "sites": [["Mg", "2a", 0, 0, 0], ["Zr", "2c", 0, 0, 0.5], ["Au", "4i", 0.3355, 0, 0.6691], ["Au", "4i", 0.3378, 0, 0.1664]]}}, "notes_on_the_results": {"notes": ["The crystal lies 30 meV per atom above another structure of this formula, one built by analogy with a form of MgPdAu₄, in space group Cmmm. That structure has a formation energy of −0.618 eV per atom and 18.1 Å³ per atom, and is listed with 6 atoms in its primitive cell. On its own mesh of k-points, that structure's gap is zero in r²SCAN.", "The relaxed crystal is itself among the listed phases, one from Alexandria.", "No lower state came from starting with parallel or opposed spins."]}, "run_times": {"relaxation_and_ground_state": ["The learned potential PET-MAD, first guess at the structure, which DFT may not use (6 atoms): 15 s on 4 vCPUs (AMD EPYC).", "Our DFT code, r²SCAN single point, 6 runs (6 atoms): from 9 s (288 k-points, light settings) to 24 s (945 k-points) on 4 vCPUs (AMD EPYC), summing to 87 s.", "Our DFT code, r²SCAN single point, 4 runs (12 atoms, 144 k-points, spin-polarised, light settings): 7 to 15 s each on 16 vCPUs (AMD EPYC), summing to 46 s.", "Our DFT code, r²SCAN relaxation, 2 runs (6 atoms, 5 steps): 8 s (432 k-points) and 15 s (945 k-points) on 16 vCPUs (AMD EPYC).", "Our DFT code, r²SCAN single point with band energies (6 atoms, 480 k-points, bands at 516 k-points): 9 s on 16 vCPUs (AMD EPYC).", "Our DFT code, r²SCAN single point with density of states (6 atoms, 180 k-points, 1,440-point k-mesh for the density of states): 12 s on 16 vCPUs (AMD EPYC).", "Our DFT code, r²SCAN+SOC single point with density of states (6 atoms, 180 k-points, 1,440-point k-mesh for the density of states): 29 s on 16 vCPUs (AMD EPYC).", "Together these used 39 vCPU-minutes."]}}